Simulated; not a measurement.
{"formula": "Bi2NiO6", "space_group": "Pnnm", "property": "a calculation that gave no result", "of": {"calculation": "magnetocrystalline anisotropy", "settings": {"functional": "r2SCAN", "self-consistent": false}}, "method": {"name": "magnetocrystalline anisotropy, for the crystal as relaxed in r²SCAN+U (U = 2.4 eV on Ni)", "program": "dft"}, "notes": ["The remaining notes are on the crystal's structure and ground state.", "The ground state's band edges weren't searched for again with spin–orbit coupling, so its gap with that may be too wide. The ground state's two gaps alone don't show whether spin–orbit coupling has inverted the bands.", "In our tests on oxides of divalent Mn or Ni, the gap in r²SCAN with a U was mostly too narrow, by up to 1.8 eV.", "r²SCAN+U can choose the wrong magnetic order, or give one to a crystal that really has none."], "structure": {"cell": {"a": 4.893, "b": 5.418, "c": 8.948}, "sites": [["Bi", "4e", 0, 0, 0.1867], ["Ni", "2c", 0, 0.5, 0], ["O", "4g", 0.1968, 0.178, 0], ["O", "8h", 0.2313, 0.6646, 0.1632]], "relaxed_in": "r²SCAN+U (U = 2.4 eV on Ni)", "starting_structure": "a calculated one from the Alexandria database"}, "ground_state": {"method": "r²SCAN+U", "program": "dft", "energy_above_hull_meV_per_atom": 45, "magnetic_order": "antiferromagnetic"}, "notes_on_the_results": {"notes": ["The anisotropy is not settled, since the spins' response to spin–orbit coupling comes out unstable. An unstable response may be the method's fault, or the calculated collinear order may be no minimum.", "The remaining notes are on the crystal's structure and ground state.", "Another structure of this formula, one from the Materials Project in space group P4_2/mnm, lies 32 meV per atom below the crystal."]}, "run_times": {"this_calculation": ["r²SCAN single point with force-theorem magnetic anisotropy, stopped by an error, 3 runs (36 atoms, 45 k-points, spin-polarised): 1.8 to 2.6 min each on 16 vCPUs (AMD EPYC), summing to 6.7 min."]}}